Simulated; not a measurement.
{"formula": "CuSCN", "space_group": "P6_3mc", "property": "point defect", "of": {"defect": "Ho on Cu's site"}, "method": {"name": "r²SCAN supercell at one k-point, searched from several starting structures in PBEsol, corrected for its size, and set against HSE06's band edges, with the 4f electrons of Ho held in the core, as many as Ho³⁺ has", "program": "VASP 6.6.1, with our DFT code for the band edges and the permittivity, and pydefect 0.10.1 for the correction", "known_error": "This sort of defect wasn't checked systematically, but donors' levels deeper than 0.1 eV were 0.4 eV from measured ones on average, and anion vacancies' 0.6 eV; any level at which the 4f shell of Ho gains or loses an electron is missing, and so is any charge that needs one; formation energies were 0.5 eV off for Schottky and Frenkel pairs, nearly all in halides, and a like calculation of neutral oxygen vacancies was 0.8 eV off."}, "notes": ["Charges from +2 to −4 were calculated, in a supercell of 56 atoms whose images lie 10.0 Å apart. There, at one mean-value k-point, away from Γ, VASP relaxed 25 defect structures with PBEsol, and then, with r²SCAN, the best at each charge that the defect held. A relaxation stops, often at its first step in the second functional, once it is predicted to gain under 4 meV more in the first or 8 meV in the second, and that gain is counted. One that runs out of steps may have up to 50 meV left. The size correction (after Kumagai and Oba) uses a static permittivity of 4.8 to 6.4 by axis.", "Only the nearest neighbours are listed, so longer bonds may be left out.", "The remaining notes are on the crystal's structure and ground state.", "r²SCAN puts Cu's and Ag's filled d levels too high, so such a compound's gap is typically 0.6 to 1.1 eV too narrow, and can close."], "caution": "Some of these results are doubtful; see the notes after them.", "structure": {"cell": {"a": 3.789, "c": 10.915}, "sites": [["Cu", "2b", "1/3", "2/3", 0], ["C", "2b", "1/3", "2/3", 0.2793], ["N", "2b", "1/3", "2/3", 0.1726], ["S", "2b", "1/3", "2/3", 0.4315]], "relaxed_in": "r²SCAN", "starting_structure": "a calculated one from the Materials Project"}, "values": {"stable_charges": null, "transition_levels": null, "formation_energy_with_fermi_level_at_valence_band_top_eV": null, "formation_energy_with_fermi_level_in_mid_gap_eV": null}, "ground_state": {"method": "r²SCAN", "program": "our DFT code", "energy_above_hull_meV_per_atom": 286, "magnetic_order": "none"}, "notes_on_the_results": {"notes": ["The band edges are HSE06's, by our DFT code, 3.2 eV apart. Aligned by the mean electrostatic potential, HSE06's valence-band top lies 0.64 eV below r²SCAN's, and its conduction-band bottom 0.36 eV above r²SCAN's, whose gap is 2.20 eV with the supercell's settings. Unless it is said below, a deep level stays put while those edges move, so its depth changes by that edge's shift.", "The defect's levels aren't settled, since at a charge of −3 and −4 the whole cell rearranged. Started from the same rearrangement, the perfect supercell gains nothing that matters in PBEsol, so the rearrangement is the defect's own, and reaches too far for this cell.", "The study goes on without counting those runs of the defect, so none of the numbers below is settled. That leaves no calculated state at a charge of −3 and −4, though one there may be stable. It may lie far lower, so any formation energy below may be far too high, and any charge beyond those that were calculated is a guess. As the Fermi level rises through the gap, the defect's charge goes from +2 to 0, then −2. (+2/0) lies 0.33 eV above the valence-band top and 2.87 eV below the conduction-band bottom. It takes more than one electron at once (negative U), and there the charge +1 lies 0.92 eV higher. (0/−2) lies 1.78 eV above the valence-band top and 1.42 eV below the conduction-band bottom. It takes more than one electron at once (negative U), and there the charge −1 lies 0.13 eV higher.", "At a charge of +2, it has 3 N at 2.18 to 2.43 Å and 2 S at 2.70 Å, where Cu had 1 N at 1.88 Å and 3 S at 2.31 Å (of which 1 S is now 3.33 Å away), and lies 1.5 Å off the site. At a charge of 0, it has 1 N at 2.35 Å, 1 C at 2.42 Å and 3 S at 2.46 to 2.81 Å, where Cu had 1 N at 1.88 Å and 3 S at 2.31 Å, and lies 0.9 Å off the site, and one C atom has moved 1.3 Å off its site. At a charge of −2, it has 2 C at 2.43 to 2.51 Å, 1 N at 2.47 Å and 3 S at 2.54 to 2.78 Å, where Cu had 1 N at 1.88 Å and 3 S at 2.31 Å, and lies 0.7 Å off the site, and one C atom has moved 1.3 Å off its site.", "Formation energy, not settled: 2.50 eV with the Fermi level in mid-gap (1.84 eV at the valence-band top and −0.33 eV at the conduction-band bottom), with chemical potentials, counted from the elements at 0 K, of −5.43 eV for Ho and −0.16 eV for Cu, in equilibrium with solid CuS from our own calculations and solid HoCuS₂ from the Materials Project. By these energies the crystal can't form from N₂ at 1000 K and 1 bar (−1.03 eV for N), so, of the growths that its competing phases allow, the one that needs the least of that gas is taken, whether or not it is the best. Where the energy is below zero, the defect would form until it had moved the Fermi level. These energies put the crystal 282 meV per atom above its competing phases of other formulas, so it is taken as level with them, which narrows the chemical potentials' range or fixes them.", "At a charge of −2 the defect can capture a hole from the valence-band top, which frees 1.65 eV. Its luminescence isn't settled, since its levels aren't, so these numbers are only for information. The atoms then move, by 3.1 amu^½ Å in mass-weighted distance, and give 0.12 eV to phonons, so the emission peaks at 1.53 eV. Of that relaxation, 0.05 eV is the correction for the cell's size, mostly for the ions' polarisation beyond it. The motion and its forces are only those within the cell. They relax too little within the cell for the phonons' energy to be told from noise, but by a classical estimate the band is 0.19 eV wide at half its height at 300 K. As it came, that energy is 52 meV, for a Huang–Rhys factor of 2.3, which is only for information. The two states' parabolas cross 4.8 eV up, which is the classical barrier to capture without light. Any error in HSE06's gap passes into these energies. This capture is at the level (−1/−2), 1.65 eV above the valence-band top and 1.55 eV below the conduction-band bottom. That isn't among the levels above, since the state at a charge of −1 misses being stable by 0.13 eV where it comes nearest. In that state, with one unpaired electron and 69% of the atoms' spin on two S and three Cu, it has 2 C at 2.42 to 2.46 Å, 1 N at 2.45 Å and 3 S at 2.54 to 2.76 Å, where Cu had 1 N at 1.88 Å and 3 S at 2.31 Å, and lies 0.7 Å off the site, and 2 C atoms have moved 0.9 to 1.1 Å off their sites.", "At a charge of 0, −2 and −4 at least one starting structure didn't settle, or rearranged the whole cell, and is left out. The 4f electrons of Ho are held in the core, so any band edge, level or trapping that they would bring is left out. (+2/0) lies inside r²SCAN's own valence band, and is in the gap only if it really stays put while that edge moves to HSE06's.", "These further numbers aren't settled. States at a charge of −3 and −4 aren't counted, since the whole cell rearranged. If they are counted, then by r²SCAN's own states, at +2, +1, 0, −1, −2, −3 and −4, (−2/−4) lies 0.93 eV below the conduction-band bottom, and the uncounted state at a charge of −3 misses being stable by 1.22 eV. At a charge of +1 the search for a trapped electron found one that is bound by 2.35 eV, but only 17% of it lies on its leading atom."]}, "run_times": {"this_property": ["Our DFT code, r²SCAN single point (8 atoms, 108 k-points): 6 s on 4 vCPUs (Intel Xeon 6975P-C).", "Our DFT code, HSE06 single point with band energies (8 atoms, 108 k-points, bands at 2 k-points): 28 s on 16 vCPUs (AMD EPYC).", "Our DFT code, r²SCAN single point with band energies (8 atoms, 192 k-points, bands at 4 k-points): 6 s on 4 vCPUs (Intel Xeon 6975P-C).", "Our DFT code, r²SCAN DFPT Γ-point phonons, permittivity and Born charges with their ground state (8 atoms, 147 k-points, further k-points of its own for the field's response): 1.9 min on 4 vCPUs (Intel Xeon Platinum 8259CL).", "pydefect, finite-size charge corrections, 36 runs: 1 to 5 s each on 4 vCPUs (AMD EPYC), summing to 81 s.", "Its runs, timed or not, include those on the perfect crystal, and any on an element, but not those behind its hull of competing phases."]}}